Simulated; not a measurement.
{"formula": "Ta2MoRh", "space_group": "P4/mmm", "property": "optical response and colour of a metal", "method": {"name": "r²SCAN", "program": "dft", "known_error": "In our tests on 21 metals, its reflectance near 633 nm missed the measured one by 4 percentage points in the median, but by 19 to 28 in copper, TiN and AuAl₂, and in an earlier test by 38 in VN."}, "notes": ["The spectrum is that of independent particles, without local fields or spin–orbit coupling. The free electrons' damping isn't calculated, but taken as 0.1 eV. The transitions between bands are smeared by 0.1 eV, and their lifetimes, which would smooth peaks and dips, are left out.", "A reflectance is a flat surface's at normal incidence, and the colour is that of its mirror reflection in daylight. They and ε are means over polarisations. The film is free-standing and has that mean ε, and the sunlight is AM1.5G. The sphere is far smaller than the wavelength, and a value for a range is a mean over photon energy. The dip is the lowest clear local minimum from 390 to 750 nm, and its place is only rough.", "The lowest plasmon is taken as the first energy at which ε₁ rises through zero with an ε₂ under 2, or under 5 if that zero is sharp. The strongest peak of energy loss can lie far higher. Over 8 eV ε₁ often grazes zero, so the plasmon can be many eV wide, and another zero could have counted. Its energy hasn't been tested against measurement."], "values": {"unscreened_plasma_energy_of_free_electrons_eV": 5.1, "least_unscreened_plasma_energy_over_polarisations_eV": 4.99, "polarisation_of_plasmon_and_onset": "none, as they are those of the mean ε", "lowest_plasmon_eV": 15.62, "interband_onset_eV": null, "reflectance_percent": {"450 nm": 57, "550 nm": 63, "633 nm": 58, "650 nm": 58}, "permittivity_at_633_nm": {"ε1": 7.6, "ε2": 32}, "dip_in_reflectance": {"wavelength_nm": 630, "reflectance_percent": 58}, "interband_ε2": {"0.5 eV": 51, "0.75 eV": 39, "1 eV": 36, "1.25 eV": 33, "1.5 eV": 35, "2 eV": 32, "3 eV": 20, "5 eV": 16}, "colour_CIELAB": {"L*": 82, "a*": -3, "b*": 3, "C*": 5}, "sunlight_absorbed_by_an_opaque_piece_percent": 39, "daylight_through_a_10_nm_film_percent": 12, "width_of_hyperbolic_range_eV": 0.0, "absorption_of_a_small_sphere_in_water_um2_per_um3": {"400 to 700 nm": 9.9, "700 to 1350 nm": 3.7}, "mean_interband_ε2_from_800_to_2500_nm": 37}, "structure": {"cell": {"a": 3.219, "c": 6.281}, "sites": [["Ta", "2g", 0, 0, 0.2458], ["Mo", "1c", 0.5, 0.5, 0], ["Rh", "1d", 0.5, 0.5, 0.5]], "relaxed_in": "r²SCAN", "starting_structure": "a calculated one from the Alexandria database"}, "ground_state": {"method": "r²SCAN", "program": "dft", "energy_above_hull_meV_per_atom": 25, "magnetic_order": "none"}, "notes_on_the_results": {"notes": ["The free electrons' plasma energy is 5.10 eV (5.2 across c and 5.0 along c). The mean ε₁ first rises through zero at 0.97 eV, but with an ε₂ of 39 that is too damped to count as a plasmon. The lowest zero that is sharp, or has little loss, is the plasmon at 15.62 eV.", "Up to 8 eV, the mean ε₂ of the transitions between bands has a local peak of 21 at 4.4 eV. It is already over 1 at 0.3 eV, the lowest energy that is looked at, so no onset is given. A clear window, in which it stays under 1 just above the plasmon, is looked for only where the plasmon lies under 5 eV.", "The absorption of a small sphere of it in water has no strong, clear peak between 0.5 and 5 eV, but rises to 34 μm² per μm³ by 5 eV. The sphere's plasmon needs ε₁ near −3.5 and a small ε₂.", "From 3.06 eV to 3.43 eV, ε₁ is negative for one polarisation and positive for another, and that is the widest of several such stretches. But to count as hyperbolic it has to be larger in size than ε₂ in both, and no such range is 0.05 eV wide. Within that stretch it comes nearest at 3.19 eV, where ε is −1.4 + 19i across c and 1.3 + 17i along c."]}, "run_times": {"this_property": ["r²SCAN single point with independent-particle optics (4 atoms, 968 k-points, 484-point k-mesh for the optics, 71 bands, k·p interpolation between the k-points): 36 s on 4 vCPUs (AMD EPYC)."]}}